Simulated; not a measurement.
{"material": "amorphous SiO₂/largely crystalline HfO₂ with an oxide layer of 75% Ta and 25% Mg", "family": "dipole layers between amorphous silica and largely crystalline hafnia", "design": {"dopant": "Mg", "codopant": "Ta", "share": 75}, "added_cations_1e14_per_cm2": {"Mg": 1.81, "Ta": 5.44}, "method": "Learned potentials made this structure. NEP89 quenched the two films, and PET-MAD relaxed them, and then, with every mass set to 25 u, melted the middle of the stack at 5000 K, held it at 3200 K for 4.5 ps, cooled it to 1400 K in 9 ps and then to 100 K, and relaxed it. r²SCAN at 500 eV (PAW, Γ point, dipole correction) then relaxed it for up to 12 steps, towards 0.12 eV/Å. Atoms tagged 0 stayed where the potentials put them, and those tagged 2 moved as one body. The undoped stacks' and crystalline oxides' values were calculated beforehand in the DFT code, with the same PAW files. A threshold shift is the vacuum step of a blank, which is the same stack with a layer of HfO₂, less this stack's.", "check_against_measurements": "This method missed its check: for six elements, differences between mean shifts were 0.32 V off, where 0.25 was allowed and predicting no change gives 0.44. That supports a large change's direction, and not its size. The other quantities are unchecked.", "limits": "There is no silicon channel, gate metal or fixed charge, and the layer was put at the interface by hand. The potentials have no explicit long-range electrostatics. PET-MAD's energies favour large dipoles more than r²SCAN's do, so it probably exaggerates differences between layers. The slab's free faces can set its gap. The melt's height is fixed by an assumed volume for each oxide, which the added thickness mostly repeats.", "note": "This is one small glass. Its step scatters from glass to glass by 0.6 to 1.2 V, depending on the layer, so only the mean of many is a prediction. A state's shares are as the DFT code divides it among the atoms, and another division would give other shares.", "zero_of_the_shifts": "The blank only adds HfO₂ to HfO₂, which should shift nothing, yet its vacuum step lies 0.26 ± 0.05 V from that of the stack with no layer, for an unknown cause. So the zero of these shifts is unsure by about that much, and those from the blank were mostly more negative than the measured ones. This layer's mean shift is negative from the blank and positive from the stack with no layer, so the calculation doesn't show which way it moves a threshold.", "threshold_shift_of_all_cells_V": {"mean": -0.148, "standard_error": 0.067, "cells": 127, "mean_from_the_stack_with_no_layer": 0.116}, "r2SCAN": {"vacuum_step_hafnia_less_silica_eV": -1.062, "slab_gap_eV": 3.672, "highest_filled_state_shares": {"O": 0.94, "Si": 0.0, "Hf": 0.04, "Ta": 0.01, "Mg": 0.01}, "lowest_empty_state_shares": {"O": 0.35, "Si": 0.01, "Hf": 0.08, "Ta": 0.56, "Mg": 0.0}, "threshold_shift_V": 0.064, "largest_force_left_eV_per_angstrom": 0.805, "dopants": {"Mg": {"effective_coordination_number": 4.47, "oxygen_bond_angstrom": 2.03, "share_of_its_oxygens_on_Si": 0.56, "share_of_its_oxygens_on_Hf": 0.33}, "Ta": {"effective_coordination_number": 4.54, "oxygen_bond_angstrom": 1.913, "share_of_its_oxygens_on_Si": 0.3, "share_of_its_oxygens_on_Hf": 0.43}}, "Si_O_Si_bridges": 45, "oxygens_on_one_Si": 7, "O_O_bonds": 0}, "structure_from_the_learned_potentials": {"cell_angstrom": [10.5, 10.5, 30.0], "elements": "O O Si Si Si Si O Si O O O Si O O O O O O O O Si Si Si Si O O O O O O O Si O O O O O O Si O Si O O O Si Si Si Si O O Si Si Si O O O Si O O O O O O Si Si Si O O O O O O Hf O O O Hf O Hf O O Hf Hf O Hf O O O O Hf O Hf Hf O O O O O O O O O O O O O O O O Hf O O Hf Hf O Hf O O O O Hf Hf Hf O Hf Hf Hf Hf O O O O O O Hf O O O O Hf Hf O O Hf Ta O Ta O O Ta O Ta Ta O O O O Ta O O O O O O O Mg Mg O O", "tags": "0100001111100111010100100100001000100110110110111110111110110001001100001121112222212221222111221122212121111112122221121212122112112221121121211111111111111111111111111", "positions_angstrom": [[1.488, 1.186, 7.285], [3.904, 1.521, 10.311], [5.208, 3.607, 6.629], [2.001, 6.512, 8.85], [0.108, 1.765, 7.98], [2.524, 10.424, 7.059], [0.497, 3.41, 11.414], [8.385, 0.574, 12.179], [3.353, 3.216, 12.27], [5.916, 9.326, 12.888], [7.201, 1.534, 11.633], [10.142, 4.735, 8.279], [2.964, 9.984, 8.578], [8.845, 7.467, 10.434], [4.383, 9.643, 10.662], [8.318, 0.293, 13.764], [0.076, 7.246, 5.486], [7.678, 6.746, 12.815], [6.92, 10.474, 6.498], [4.329, 9.662, 15.798], [5.449, 0.636, 6.832], [6.545, 5.991, 6.771], [4.23, 4.611, 12.063], [3.738, 6.014, 6.494], [5.057, 3.62, 8.246], [6.766, 3.736, 10.028], [7.717, 6.801, 6.015], [5.443, 2.107, 6.152], [2.614, 6.814, 5.661], [1.752, 9.341, 6.127], [2.251, 7.136, 10.303], [5.653, 4.68, 9.309], [9.348, 0.839, 7.47], [1.266, 7.563, 7.854], [6.404, 8.179, 10.465], [9.539, 5.99, 7.459], [3.376, 6.123, 8.079], [4.358, 7.487, 11.953], [9.693, 4.332, 11.205], [9.103, 8.836, 6.6], [5.316, 8.694, 11.536], [0.313, 1.594, 9.562], [10.342, 3.314, 7.499], [9.829, 1.187, 11.952], [7.006, 3.134, 11.492], [9.23, 7.217, 6.415], [3.391, 1.615, 11.862], [9.082, 7.027, 11.987], [4.623, 5.085, 10.52], [9.294, 4.44, 9.632], [0.539, 1.815, 11.149], [4.172, 0.146, 9.457], [2.791, 7.106, 11.834], [8.4, 3.784, 12.019], [10.042, 5.74, 11.898], [1.987, 8.214, 12.709], [0.73, 8.268, 13.736], [7.96, 9.428, 8.695], [1.849, 1.131, 11.764], [8.278, 9.772, 11.276], [6.523, 4.466, 6.203], [3.907, 4.44, 6.066], [3.986, 0.092, 6.312], [7.875, 8.739, 10.134], [1.427, 7.761, 6.237], [8.323, 10.082, 7.268], [4.971, 5.391, 13.396], [2.797, 5.577, 12.4], [5.176, 6.732, 6.304], [1.083, 5.178, 8.89], [6.45, 5.825, 8.421], [5.37, 0.556, 8.451], [7.316, 3.597, 20.555], [5.406, 10.408, 20.886], [7.511, 4.31, 22.692], [4.195, 0.935, 13.094], [3.778, 3.326, 17.1], [9.416, 7.815, 19.954], [7.512, 8.091, 24.071], [0.516, 6.844, 22.49], [4.011, 4.316, 22.702], [5.762, 5.427, 22.975], [4.01, 8.094, 24.077], [7.457, 9.859, 18.981], [5.762, 0.183, 22.984], [0.511, 4.315, 22.701], [9.261, 1.545, 24.464], [5.823, 3.49, 17.088], [2.26, 1.55, 24.471], [4.011, 2.846, 24.095], [5.762, 1.547, 24.462], [0.513, 8.889, 20.432], [7.444, 7.935, 19.498], [0.628, 4.701, 18.931], [2.262, 9.242, 24.508], [2.261, 3.995, 24.514], [2.228, 5.037, 20.869], [1.911, 2.186, 17.265], [9.258, 3.99, 24.513], [0.514, 9.569, 22.692], [4.004, 1.597, 22.508], [2.37, 2.481, 20.412], [2.26, 6.8, 24.455], [2.341, 7.73, 20.001], [7.51, 1.592, 22.506], [0.144, 2.135, 19.164], [9.068, 7.946, 15.652], [5.733, 4.872, 20.987], [7.382, 4.73, 18.957], [2.31, 6.012, 18.75], [5.776, 7.746, 20.504], [3.999, 6.845, 22.491], [9.206, 0.59, 18.939], [0.513, 8.092, 24.076], [5.763, 9.238, 24.503], [2.261, 0.188, 22.989], [7.511, 9.565, 22.685], [9.581, 10.428, 20.814], [6.576, 7.525, 17.766], [4.01, 9.569, 22.692], [5.834, 0.795, 19.224], [0.511, 2.845, 24.096], [4.051, 3.713, 20.635], [9.262, 6.795, 24.443], [2.102, 1.045, 19.052], [9.261, 5.426, 22.975], [2.261, 5.432, 22.98], [4.107, 8.752, 20.583], [3.553, 3.631, 15.155], [5.764, 3.992, 24.514], [0.666, 10.05, 18.792], [3.84, 4.54, 18.854], [5.76, 6.798, 24.442], [0.513, 1.597, 22.509], [7.511, 2.843, 24.092], [8.818, 5.801, 17.203], [6.993, 9.625, 15.576], [9.26, 9.236, 24.501], [0.856, 7.065, 17.645], [0.62, 3.614, 20.623], [9.263, 0.182, 22.984], [5.557, 2.454, 20.363], [7.51, 6.839, 22.488], [0.454, 3.551, 17.301], [5.553, 10.347, 14.539], [2.266, 4.792, 16.984], [4.98, 8.242, 17.054], [9.884, 8.114, 12.835], [7.2, 5.016, 15.277], [6.414, 6.227, 14.163], [0.313, 9.59, 14.594], [7.547, 4.273, 17.146], [10.242, 6.569, 16.289], [4.06, 1.52, 18.377], [0.19, 4.758, 15.642], [5.708, 3.496, 12.358], [4.641, 9.427, 18.619], [8.956, 9.816, 15.318], [5.889, 1.558, 14.997], [8.943, 3.058, 17.052], [9.24, 4.16, 20.984], [1.013, 6.976, 14.713], [9.268, 0.231, 16.866], [3.697, 7.082, 17.556], [2.377, 10.252, 20.771], [2.137, 5.065, 14.89], [4.752, 2.711, 13.967], [7.701, 1.893, 19.329], [5.528, 7.359, 15.289]]}, "structure_after_r2SCAN": {"cell_angstrom": [10.5, 10.5, 30.0], "elements": "O O Si Si Si Si O Si O O O Si O O O O O O O O Si Si Si Si O O O O O O O Si O O O O O O Si O Si O O O Si Si Si Si O O Si Si Si O O O Si O O O O O O Si Si Si O O O O O O Hf O O O Hf O Hf O O Hf Hf O Hf O O O O Hf O Hf Hf O O O O O O O O O O O O O O O O Hf O O Hf Hf O Hf O O O O Hf Hf Hf O Hf Hf Hf Hf O O O O O O Hf O O O O Hf Hf O O Hf Ta O Ta O O Ta O Ta Ta O O O O Ta O O O O O O O Mg Mg O O", "tags": "0100001111100111010100100100001000100110110110111110111110110001001100001121112222212221222111221122212121111112122221121212122112112221121121211111111111111111111111111", "positions_angstrom": [[1.488, 1.186, 7.285], [3.884, 1.536, 10.27], [5.208, 3.607, 6.629], [2.001, 6.512, 8.85], [0.108, 1.765, 7.98], [2.524, 10.424, 7.059], [0.494, 3.385, 11.414], [8.38, 0.553, 12.13], [3.392, 3.288, 12.216], [5.99, 9.268, 12.792], [7.244, 1.566, 11.584], [10.142, 4.735, 8.279], [2.964, 9.984, 8.578], [8.887, 7.444, 10.4], [4.459, 9.657, 10.638], [8.121, 0.177, 13.691], [0.076, 7.246, 5.486], [7.849, 6.741, 12.874], [6.92, 10.474, 6.498], [4.501, 9.765, 15.529], [5.449, 0.636, 6.832], [6.545, 5.991, 6.771], [4.31, 4.667, 12.07], [3.738, 6.014, 6.494], [5.057, 3.62, 8.246], [6.785, 3.751, 10.013], [7.717, 6.801, 6.015], [5.443, 2.107, 6.152], [2.614, 6.814, 5.661], [1.752, 9.341, 6.127], [2.219, 7.111, 10.31], [5.653, 4.68, 9.309], [9.348, 0.839, 7.47], [1.266, 7.563, 7.854], [6.446, 8.102, 10.406], [9.539, 5.99, 7.459], [3.376, 6.123, 8.079], [4.381, 7.468, 11.828], [9.726, 4.346, 11.201], [9.103, 8.836, 6.6], [5.365, 8.65, 11.46], [0.282, 1.573, 9.574], [10.342, 3.314, 7.499], [9.855, 1.139, 12.02], [7.041, 3.166, 11.476], [9.23, 7.217, 6.415], [3.418, 1.681, 11.827], [9.176, 7.038, 11.953], [4.631, 5.107, 10.507], [9.301, 4.448, 9.637], [0.536, 1.792, 11.164], [4.172, 0.146, 9.457], [2.816, 7.155, 11.812], [8.422, 3.826, 12.016], [10.135, 5.75, 11.869], [2.086, 8.386, 12.583], [0.816, 8.422, 13.592], [7.96, 9.428, 8.695], [1.877, 1.172, 11.782], [8.288, 9.774, 11.205], [6.523, 4.466, 6.203], [3.907, 4.44, 6.066], [3.986, 0.092, 6.312], [7.904, 8.698, 10.101], [1.427, 7.761, 6.237], [8.323, 10.082, 7.268], [5.116, 5.54, 13.289], [2.843, 5.652, 12.488], [5.176, 6.732, 6.304], [1.083, 5.178, 8.89], [6.45, 5.825, 8.421], [5.37, 0.556, 8.451], [7.382, 4.17, 20.334], [5.469, 11.037, 20.586], [7.581, 4.995, 22.401], [4.297, 0.998, 12.999], [3.793, 3.635, 16.973], [9.494, 8.341, 19.842], [7.582, 8.776, 23.78], [0.586, 7.529, 22.199], [4.082, 5.0, 22.411], [5.832, 6.111, 22.685], [4.08, 8.778, 23.786], [7.527, 10.509, 18.802], [5.832, 0.867, 22.693], [0.582, 5.0, 22.411], [9.331, 2.23, 24.173], [5.95, 3.147, 17.152], [2.33, 2.234, 24.18], [4.081, 3.53, 23.804], [5.832, 2.232, 24.171], [0.602, 9.417, 20.22], [7.531, 8.666, 19.557], [0.835, 5.093, 18.632], [2.332, 9.927, 24.217], [2.331, 4.679, 24.224], [2.333, 5.644, 20.59], [1.958, 2.607, 17.047], [9.328, 4.675, 24.222], [0.584, 10.254, 22.401], [4.074, 2.281, 22.218], [2.433, 3.05, 20.24], [2.33, 7.484, 24.164], [2.396, 8.307, 19.684], [7.58, 2.277, 22.215], [0.212, 2.638, 19.035], [9.007, 7.821, 15.452], [5.817, 5.448, 20.714], [7.369, 5.097, 18.592], [2.434, 6.48, 18.444], [5.8, 8.335, 20.449], [4.069, 7.53, 22.2], [9.286, 1.133, 18.62], [0.583, 8.777, 23.785], [5.834, 9.923, 24.212], [2.332, 0.873, 22.698], [7.582, 10.25, 22.394], [9.609, 11.018, 20.543], [6.892, 7.962, 17.852], [4.08, 10.254, 22.401], [5.896, 1.415, 18.888], [0.581, 3.53, 23.805], [4.125, 4.238, 20.426], [9.333, 7.48, 24.152], [2.081, 1.568, 18.92], [9.332, 6.11, 22.684], [2.331, 6.117, 22.689], [4.181, 9.348, 20.297], [3.789, 3.838, 15.019], [5.835, 4.676, 24.223], [0.702, 10.565, 18.566], [3.934, 4.933, 18.591], [5.83, 7.483, 24.151], [0.583, 2.282, 22.218], [7.581, 3.528, 23.801], [9.304, 5.39, 16.974], [6.996, 9.619, 15.672], [9.33, 9.92, 24.21], [0.883, 7.398, 17.343], [0.697, 4.194, 20.377], [9.333, 0.867, 22.694], [5.642, 3.026, 20.094], [7.58, 7.523, 22.197], [0.444, 3.907, 17.021], [5.786, 10.436, 14.358], [2.406, 5.239, 16.679], [5.331, 8.59, 16.938], [9.998, 8.198, 12.672], [7.226, 4.809, 15.333], [6.594, 6.139, 14.207], [0.296, 9.68, 14.482], [7.651, 4.008, 17.102], [10.388, 6.623, 16.021], [3.979, 1.879, 18.251], [0.43, 4.827, 15.192], [5.753, 3.542, 12.347], [4.872, 9.884, 18.348], [8.957, 9.74, 15.239], [6.118, 1.647, 14.818], [9.159, 2.832, 16.882], [9.304, 4.81, 20.686], [1.143, 7.141, 14.534], [9.32, 0.161, 16.717], [3.998, 7.472, 17.464], [2.407, 10.809, 20.56], [2.325, 5.221, 14.588], [4.85, 2.716, 13.924], [7.79, 2.548, 18.986], [5.849, 7.332, 15.325]]}, "run_times": ["melt and quench of 2 cells with the learned potential PET-MAD, 64 runs (169 atoms): 2,224 to 4,476 s each on 4 vCPUs (AMD EPYC, Intel Xeon).", "r²SCAN relaxation, 128 runs (169 atoms): 119 to 1,225 s each on 16 vCPUs (AMD EPYC, Intel Xeon).", "HSE06 single point, 4 runs (169 atoms): 440 to 830 s each on 16 vCPUs (AMD EPYC, Intel Xeon)."]}